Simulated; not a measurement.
{"step": "Ru(dmbd)(CO)2* → Ru(CO)2* + dmbd*", "abbreviations": {"dmbd": "2,3-dimethylbutadiene, C6H10"}, "face": "Ru(10-11)", "about": "Part of a network of reactions for the thermal atomic layer deposition of Ru on itself. The slab was cut from the crystal at rev-vdW-DF2's lattice (a = 2.711, c = 4.276 Å), and is 6.5 Å thick, with its lowest 50% of atoms held. In rev-vdW-DF2 its surface energy is 10% above that of the lowest face that was tried, (0001). In rev-vdW-DF2's tests of this slab with Cl, CO and an adatom, a finer k-mesh than the energies' moved an energy of adsorption by up to 0.02 eV (1.0%), a wider cell (where the site was the same) by 0.008 eV (0.4%), and more held layers by 0.09 eV (4.8%), where the percentages are of those energies' mean size.", "method": "Plane-wave PAW DFT in our DFT code. rev-vdW-DF2 made the structures and vibrations, from starts that learned potentials proposed, and r²SCAN+rVV10, optB88-vdW and RPBE are single points on those structures. optB88-vdW is close kin to rev-vdW-DF2, so their agreement shows little, and RPBE has no dispersion, so it binds large fragments too weakly. A star marks what is adsorbed. Each fragment is alone in its cell on a clean face, where a film that grows is crowded and rough. Energies are electronic, with no zero-point energy unless they say so. The slab is Ru96, with its lowest 48 atoms held, in a cell of 1.59 nm² by 25 Å, with a dipole correction. Its k-mesh is 2×2 shifted for structures and 2×2 shifted for energies, which are extrapolated from a Gaussian smearing of 0.2 eV. Each energy had a search for lower electronic states. rev-vdW-DF2's also tested for a magnet, and the other methods have spin only where it found one. Wavenumbers are with the slab held still, so by the reduced mass the stretch of a bond to one of its atoms is too low, by up to about half where that atom is much the lighter. Reactants and products are each at their lowest found, and apart, from runs that aren't among those timed here. Atoms count as bonded within 1.22 times the sum of their covalent radii plus 0.1 Å, and hollows of different stacking aren't told apart.", "search": "The learned potential PET-MAD began 64 scans, and refined the lowest, which it also tried at 24 other places. Another learned potential climbed from 32 copies of the lowest tops. DFT tried 2 of the lowest paths, and a lower one may exist. Moves between sites and conformers are taken to be faster than the step. One calculator jumped between all these structures, which is the likely cause of any warning on its trajectory's energy.", "known_errors": ["Against 15 barriers of small molecules on Ru, Rh, Ir and NiAl, derived from measurements (three are those of functionals that match molecular beams, one of them RPBE), the mean absolute error was 0.41 eV (46% of the mean size) in rev-vdW-DF2, 0.50 (55%) in r²SCAN+rVV10, 0.35 (39%) in optB88-vdW and 0.16 (18%) in RPBE. On average rev-vdW-DF2 put the 7 from the gas 0.56 eV (77%) too low, the 5 splittings on the surface 0.29 eV (31%) too low and the 3 recombinations 0.28 eV (22%) too high. In rev-vdW-DF2, 29 differences between them of over 0.2 eV (0.87 on average) were 58% off, and 86% had the right sign. So rev-vdW-DF2 missed our pass mark (0.2 eV and 25%, with differences under 50% off and 85% right in sign). RPBE met it. Trends between faces are barely tested. No measured case had a halogen, a precursor or a large ligand, or was on Mo or a silicide.", "In all 26 whole reactions that were checked against tabulated enthalpies (of metal halides, carbonyls and RuO₄), all four methods put the way from the gaseous precursor to the film too far uphill, by a mean 1.6 to 1.9 eV a molecule (47% to 57% of the mean size). Their spread doesn't show this error, and how it's shared among the steps is unknown.", "A random 162 steps were searched again on PET-MAD alone, about three times as hard and from another seed. In rev-vdW-DF2 its top was over 0.1 eV lower (about 14% of a typical barrier) in 24, and that much higher in 11. Only 10 of the lower ones were converged saddles that lead to the products, and those were at most 0.5 eV lower.", "As a test of the program alone, VASP made r²SCAN+rVV10 single points on the same structures for 1099 steps of smaller fragments without spin. Its barriers differed from our DFT code's by a mean 0.004 eV (0.6% of their mean size), and by at most 0.03."], "outcome": "The top is a saddle that was converged on DFT's forces, with a negative curvature along its mode. DFT relaxations from its two sides gave the structures before and after it. Those could stop at 0.05 eV/Å, so either may be a shelf and no true minimum. It's the highest point of a path of several stages, not all of which DFT followed.", "top_above_the_reactants_eV": {"rev-vdW-DF2": 0.71, "r²SCAN+rVV10": 0.59, "optB88-vdW": 0.83, "RPBE": 1.39, "range": "0.80 eV, 91% of their mean size (0.24 eV without RPBE)"}, "reaction_energy_eV": {"rev-vdW-DF2": -0.46, "r²SCAN+rVV10": -0.56, "optB88-vdW": -0.36, "RPBE": -0.16, "range": "0.40 eV, 104% of their mean size (0.20 eV without RPBE)", "signs": "agree"}, "rates": {"about": "By transition-state theory, at kT/h over the highest in free energy of the top and the two sides, with no tunnelling, diffusion or count of equivalent paths. Where two fragments meet, a constant is per site, and is to be multiplied by both coverages. The adsorbate's atoms vibrate harmonically on a rigid slab, with imaginary modes and those under 50 cm⁻¹ raised to that, which understates the entropy of what is loosely bound.", "°C": [200, 300, 400], "forward": {"rev-vdW-DF2_zero_point_change_to_the_top_eV": -0.16, "rev-vdW-DF2_prefactor_over_the_top_at_300_°C_per_s": "8.0e+11", "log10_rate_constant_per_s": {"rev-vdW-DF2": [5.9, 7.0, 7.8], "r²SCAN+rVV10": [7.2, 8.1, 8.7], "optB88-vdW": [4.6, 5.9, 6.8], "RPBE": [-1.3, 1.0, 2.7], "range": [8.5, 7.1, 6.0], "range_without_RPBE": [2.6, 2.2, 1.9]}}, "backward": {"rev-vdW-DF2_zero_point_change_to_the_top_eV": -0.06, "rev-vdW-DF2_prefactor_over_the_top_at_300_°C_per_s": "1.5e+12", "log10_rate_constant_per_s": {"rev-vdW-DF2": [0.4, 2.5, 3.9], "r²SCAN+rVV10": [0.6, 2.6, 4.0], "optB88-vdW": [0.1, 2.2, 3.7], "RPBE": [-3.7, -0.9, 1.0], "range": [4.3, 3.5, 3.0], "range_without_RPBE": [0.5, 0.4, 0.3]}}}, "in_rev-vdW-DF2": {"apart": {"Ru(dmbd)(CO)2*": "Ru to 4 Ru; C to 3 Ru; O to 1 Ru; C to 2 Ru; O to 2 Ru", "Ru(CO)2*": "Ru to 4 Ru; C to 3 Ru (×2); O to 1 Ru", "dmbd*": "C to 2 Ru (×2); C to 1 Ru (×2)"}, "along_the_path": {"before": {"eV_against_the_top_on_the_structures_mesh": -0.14, "parting_Ru1–C5_Å": 2.28, "bonded": "Ru to 4 Ru; C to 2 Ru (×2); H to 1 Ru; C to 1 Ru (×2); O to 1 Ru; C to 3 Ru"}, "top": {"eV_against_the_top_on_the_structures_mesh": 0.0, "parting_Ru1–C5_Å": 2.89, "bonded": "Ru to 4 Ru; C to 2 Ru (×2); H to 1 Ru; C to 1 Ru (×2); O to 1 Ru; C to 3 Ru"}, "after": {"eV_against_the_top_on_the_structures_mesh": -1.14, "parting_Ru1–C5_Å": 4.33, "bonded": "Ru to 4 Ru; C to 2 Ru; C to 1 Ru (×2); C to 3 Ru (×3); O to 1 Ru"}}, "at_the_top": {"bonds_to_the_slab_Å": {"Ru1–Ru(s)": [2.54, 2.63, 2.65, 2.72], "C2–Ru(s)": [2.22, 2.44], "H4–Ru(s)": [1.9], "C10–Ru(s)": [2.32], "C11–Ru(s)": [2.16], "C18–Ru(s)": [2.06, 2.26], "O19–Ru(s)": [2.22], "C20–Ru(s)": [1.98, 2.14, 2.25]}, "own_bonds_Å": {"C2–H4": 1.17, "C2–C5": 1.44, "C5–C6": 1.51, "Ru1–H7": 2.01, "C6–H7": 1.14, "C5–C10": 1.46, "C10–C11": 1.46, "C10–C14": 1.52, "Ru1–C18": 1.95, "C18–O19": 1.25, "Ru1–C20": 2.4, "Ru1–O21": 2.2, "C20–O21": 1.25}, "bader_charge_e": -1.32, "bader_charges_e": {"Ru1": 0.39, "C2": -0.23, "C5": -0.02, "C6": -0.03, "C10": -0.09, "C11": -0.19, "C14": -0.04, "C18": 0.38, "O19": -1.08, "C20": 0.38, "O21": -1.08}, "work_function_eV": {"clean": 5.2, "with_it": 4.49}, "d_band_centre_of_the_bonded_atoms_when_clean_eV": -1.38, "largest_move_of_a_slab_atom_Å": 0.18, "wavenumbers_cm-1": "69i 91 108 116 126 144 164 170 177 216 238 254 262 270 280 286 317 324 342 371 388 400 417 431 474 494 534 549 671 683 700 870 890 947 956 966 978 983 1105 1114 1159 1235 1301 1342 1348 1387 1389 1393 1403 1418 1421 1469 1473 2268 2458 2575 2889 2896 2942 3014 3027 3049 3060", "structure_Å": "Ru1 0.00 0.00 1.71; C2 1.17 3.13 1.96; H3 0.27 3.36 2.54; H4 1.78 4.12 1.91; C5 1.94 2.02 2.44; C6 1.38 1.22 3.59; H7 1.09 0.13 3.39; H8 2.14 1.08 4.38; H9 0.50 1.71 4.02; C10 3.33 1.80 2.07; C11 4.25 2.91 1.85; H12 3.96 3.92 2.14; H13 5.28 2.68 2.20; C14 4.00 0.53 2.57; H15 3.35 -0.35 2.61; H16 4.41 0.69 3.59; H17 4.94 0.30 1.99; C18 1.25 -1.48 1.48; O19 2.12 -2.10 2.14; C20 -1.73 1.63 1.34; O21 -1.54 1.34 2.55; Ru(s) 1.88 0.32 -0.23; Ru(s) 0.15 -1.82 -0.21; Ru(s) -0.04 2.09 0.11; Ru(s) -1.92 -0.20 0.06; Ru(s) 1.61 4.13 0.02; Ru(s) 3.66 2.36 -0.16; Ru(s) 2.81 -2.25 0.04; Ru(s) -2.69 2.36 -0.22"}}, "notes": ["Whatever has over nine atoms other than H is in a wider cell than the rest. Each energy is taken against its own cell's clean slab."], "run_times": ["a search for a fragment's poses with the learned potential PET-MAD (117 atoms): 1,159 s on 16 vCPUs (Intel Xeon).", "a search for a step's saddles with the learned potential PET-MAD (117 atoms): 6,584 s on 16 vCPUs (AMD EPYC).", "rev-vdW-DF2 search for a saddle and its ends in our DFT code, with the learned potential PET-MAD choosing the steps (117 atoms): 2,590 s on 16 vCPUs (AMD EPYC).", "rev-vdW-DF2 relaxation of a slab in our DFT code (96 atoms): 107 s on 16 vCPUs (Intel Xeon).", "rev-vdW-DF2 single point on a slab in our DFT code, with a search for lower electronic states, 3 runs (96 to 117 atoms): 45 to 605 s each on 16 vCPUs (AMD EPYC, Intel Xeon).", "r²SCAN+rVV10 single point on a slab in our DFT code, with a search for lower electronic states, 2 runs (96 to 117 atoms): 265 to 422 s each on 16 vCPUs (AMD EPYC, Intel Xeon).", "optB88-vdW single point on a slab in our DFT code, with a search for lower electronic states, 2 runs (96 to 117 atoms): 58 to 104 s each on 16 vCPUs (AMD EPYC, Intel Xeon).", "RPBE single point on a slab in our DFT code, with a search for lower electronic states, 2 runs (96 to 117 atoms): 39 to 103 s each on 16 vCPUs (AMD EPYC, Intel Xeon).", "searches for saddles and their ends with a learned potential, and not DFT (117 atoms): 45 s on one shared H100.", "rev-vdW-DF2 force constants of an adsorbate by finite differences in our DFT code, 4 runs (117 atoms): 1,276 to 3,308 s each on 16 vCPUs (AMD EPYC, Intel Xeon)."]}